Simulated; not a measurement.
{"material": "GaN with Mg on 16.7% of the cation sites and Hf on 16.7% of the cation sites, as a (0001) film at +2% biaxial strain", "series": ["GaN with 8 Mg on cation sites and 8 X on cation sites, in a cell of 48 formula units, as a film at +2% strain: the element X changes", "GaN with n Mg on cation sites and n Hf on cation sites, in a cell of 48 formula units, as a film at +2% strain: the number n changes", "GaN with 8 Mg on cation sites and 8 Hf on cation sites, in a cell of 48 formula units, as a film: the strain changes", "GaN with 8 X on cation sites and 8 Hf on cation sites, in a cell of 48 formula units, as a film at +2% strain: the element X changes"], "method": "Plane-wave PAW DFT in our DFT code, with static nuclei, in a neutral periodic cell of 48 formula units, Ga32Mg8Hf8N48. Structures were searched with the learned potential PET-MAD, which also proposed the steps, and relaxed on r²SCAN+rVV10's forces at the k-point (¼, ¼, ¼). Values in r²SCAN, PBEsol and LDA are each relaxed again in that functional, on its own lattice, and HSE06's are single points on the r²SCAN+rVV10 structures. Energies, gaps and charges are taken on four k-points that include Γ, after a search for lower electronic states, which also tries spin in the main method, and in the others if the gap is narrow. A gap is between the last filled and the first empty level there, a defect's included. The smooth cutoff is centred at 570 eV, or 510 eV in HSE06. The film is a bulk cell with no surfaces, whose plane is held at this strain from the same composition's stress-free wurtzite phase (positive is tensile). Its height is free. The cations are in one fixed quasi-random arrangement. Coordinations are Hoppe's effective ones, with their weighted bond lengths. The dopants' and vacancies' sites aren't searched again in the reversed state, so it can differ in energy. Uniform reversal is a climbing elastic band on which the columns of atoms along c are held in step. The atoms are otherwise free. A barrier is its top over the starting state. That top wasn't tested for a second unstable direction, so a lower way may lie beside it. The polarisation is half the charge that a reversal moves along c, by Berry phases. Those phases, and the images' and the reversed state's energies, are at (¼, ¼, ¼). The steepest slope is the field along c at which the band's own path would run downhill throughout. Nothing is relaxed in a field, so it only estimates the intrinsic coercive field. Real films switch by nuclei and moving walls, at lower fields. The free path holds no atoms, and its barrier depends on the cell's size. It was searched with PET-MAD, on which its way between the saddles rests. The other methods have only the saddle that is highest in the main one.", "known_errors": ["The checks against measurements give mean differences, for r²SCAN+rVV10 unless another method is named. Our marks were set beforehand. A value's is in brackets, and changes between compositions or stresses have to be within 50% of their size, with 80% going the right way.", "The polarisation, against the remanent one of AlScN, AlBN, AlYN, AlGdN, GaScN and ZnMgO films: 7% off on 15 values (mark 10%); the changes are 37% off; 6 of 6 go the right way. This met our marks.", "The steepest slope of a uniform reversal's energy against its polarisation, in stress-free cells, against alloy films' coercive fields: 4.0 times as large on 9 values (mark 50%). This missed our marks. In clamped AlScN it's 6 times. Films switch by nuclei and moving walls.", "That slope's relative changes, against those of coercive fields: the changes are 39% off; 12 of 14 go the right way. This met our marks.", "Barriers have no measured values. Other dopants weren't checked, nor the effects of vacancies.", "VASP's r²SCAN+rVV10 differs by 1% on 6 barriers (of 228 meV per formula unit on average).", "In undoped crystals, on 24 barriers (of 409 meV per formula unit on average), the differences from the RPA are 3% for r²SCAN+rVV10, 4% for r²SCAN, 8% for PBEsol, 4% for LDA and 2% for HSE06.", "The free path is searched twice, the second time harder, and the lower sound one is kept. ", "Our DFT code warns that the Berry phases' mesh is coarse, but 2×2×4 k-points changed 7 polarisations by 0.2% at most.", "Another quasi-random arrangement of the dopants changed 12 uniform barriers by 4% on average, and 19 meV per formula unit at most."], "starting_state": {"r²SCAN+rVV10": {"a_A": 3.344, "c_A": 5.111, "c_over_a": 1.528, "mean_u": 0.3916, "least_and_most_buckling_of_a_column_A": [0.39, 0.64], "volume_per_cation_site_A3": 24.74, "by_element": {"Ga": {"coordination": 3.9, "bond_A": 1.97, "bader_charge_e": 1.64}, "Mg": {"coordination": 4.0, "bond_A": 2.085, "bader_charge_e": 1.7}, "Hf": {"coordination": 4.0, "bond_A": 2.058, "bader_charge_e": 2.34}, "N": {"coordination": 3.9, "bond_A": 2.001, "bader_charge_e": -1.77}}, "mean_stress_in_the_plane_GPa": 5.9}, "gap_eV": {"r²SCAN+rVV10": 1.98, "HSE06": 2.78}}, "uniform_reversal": {"by the layered hexagonal structure": {"motion": "Each buckled layer flattens, and buckles the other way.", "barrier_meV_per_formula_unit": {"r²SCAN+rVV10": 245.1, "r²SCAN": 251.9, "PBEsol": 230.3, "LDA": 237.2, "HSE06": 257.4}, "polarisation_uC_per_cm2": {"r²SCAN+rVV10": 110.5, "r²SCAN": 110.9, "PBEsol": 110.5, "LDA": 112.1}, "steepest_slope_as_a_field_there_and_back_MV_per_cm": {"r²SCAN+rVV10": [20.8, 20.9], "r²SCAN": [21.2, 21.3], "PBEsol": [19.5, 19.6], "LDA": [20.4, 20.6]}, "reversed_state's_energy_meV_per_formula_unit": {"r²SCAN+rVV10": -0.7, "r²SCAN": -0.4, "PBEsol": -0.7, "LDA": -1.2}, "r²SCAN+rVV10": {"anions'_mean_travel_against_the_cations_A": 1.107, "effective_charge_of_an_anion_over_that_travel_e": -3.08, "images": {"charge_switched_uC_per_cm2": [0.0, 7.9, 20.1, 37.9, 60.0, 84.8, 110.8, 135.7, 160.6, 183.0, 201.2, 213.2, 221.0], "energy_meV_per_formula_unit": [0.0, 10.9, 44.3, 99.5, 167.0, 223.5, 245.2, 225.3, 169.8, 101.5, 44.5, 10.5, -0.7], "largest_force_left_eV_per_A": 0.03}}, "top": {"r²SCAN+rVV10": {"a_A": 3.344, "c_A": 4.726, "c_over_a": 1.413, "mean_u": 0.5005, "least_and_most_buckling_of_a_column_A": [-0.02, 0.01], "volume_per_cation_site_A3": 22.88, "by_element": {"Ga": {"coordination": 3.4, "bond_A": 1.917, "bader_charge_e": 1.68}, "Mg": {"coordination": 3.9, "bond_A": 2.049, "bader_charge_e": 1.7}, "Hf": {"coordination": 4.3, "bond_A": 2.059, "bader_charge_e": 2.35}, "N": {"coordination": 3.6, "bond_A": 1.958, "bader_charge_e": -1.8}}, "mean_stress_in_the_plane_GPa": -9.8}, "gap_eV": {"r²SCAN+rVV10": 1.9, "HSE06": 2.65}}}}, "lowest_free_path_found": {"search": "PET-MAD relaxed 10 paths, towards 1 reversed state. The one that was kept, by its r²SCAN+rVV10 top, began as the route by the layered hexagonal structure, taken by single columns. It has 16 high summits in PET-MAD, of which r²SCAN+rVV10 refined 3.", "barrier_meV_per_formula_unit": {"r²SCAN+rVV10": 80.6, "r²SCAN": 77.7, "PBEsol": 76.1, "LDA": 79.7, "HSE06": 76.4}, "r²SCAN+rVV10": {"barrier_eV_per_cell": 3.87, "barrier_over_the_lowest_uniform_one": 0.33, "columns_at_the_top": {"under a fifth of the way": 13, "on their way": 1, "over four fifths of the way": 10}}, "top": {"r²SCAN+rVV10": {"a_A": 3.344, "c_A": 5.134, "c_over_a": 1.535, "mean_u": 0.4818, "least_and_most_buckling_of_a_column_A": [-0.63, 0.64], "volume_per_cation_site_A3": 24.86, "by_element": {"Ga": {"coordination": 3.9, "bond_A": 1.961, "bader_charge_e": 1.65}, "Mg": {"coordination": 3.9, "bond_A": 2.078, "bader_charge_e": 1.7}, "Hf": {"coordination": 4.0, "bond_A": 2.06, "bader_charge_e": 2.35}, "N": {"coordination": 3.9, "bond_A": 1.993, "bader_charge_e": -1.77}}, "mean_stress_in_the_plane_GPa": 3.9}, "gap_eV": {"r²SCAN+rVV10": 1.91, "HSE06": 2.68}}}, "changes": {"from": "GaN with Mg on 16.7% of the cation sites and Hf on 16.7% of the cation sites, as a (0001) film at 0% biaxial strain", "the barrier to uniform reversal by the layered hexagonal structure, in meV per formula unit": {"r²SCAN+rVV10": -99.2, "r²SCAN": -94.4, "PBEsol": -95.4, "LDA": -101.3, "HSE06": -95.5, "methods_agree_on_the_sign": "yes"}, "the barrier on the lowest free path found, in meV per formula unit": {"r²SCAN+rVV10": -9.0, "r²SCAN": -6.9, "PBEsol": -7.2, "LDA": -9.4, "HSE06": -5.9, "methods_agree_on_the_sign": "yes"}, "the polarisation that reverses by the layered hexagonal structure, in μC/cm²": {"r²SCAN+rVV10": -10.1, "r²SCAN": -9.6, "PBEsol": -10.0, "LDA": -10.6, "methods_agree_on_the_sign": "yes"}}, "r²SCAN+rVV10_structure_at_the_top_by_the_layered_hexagonal_structure": {"cell_A": [[10.031, 0.0, 0.0], [0.0, 11.583, 0.0], [0.0, 0.0, 9.452]], "fractional_positions": {"Ga": "0.9987 0.0123 0.9719; 0.1680 0.2475 0.9774; 0.0019 0.1623 0.2283; 0.9899 0.0022 0.4728; 0.1634 0.2472 0.4684; 0.9999 0.1701 0.7173; 0.1617 0.4126 0.7181; 0.9966 0.6745 0.2183; 0.1664 0.9278 0.2238; 0.9938 0.4995 0.4684; 0.9930 0.6665 0.7248; 0.1653 0.9295 0.7209; 0.3320 0.1637 0.2344; 0.4984 0.4046 0.2296; 0.5048 0.2435 0.4901; 0.3357 0.4981 0.9635; 0.5065 0.7480 0.9509; 0.4988 0.9231 0.2109; 0.5115 0.7563 0.4953; 0.5014 0.9195 0.7335; 0.8328 0.2443 0.9671; 0.6643 0.1584 0.2201; 0.6686 0.9943 0.4726; 0.8291 0.2426 0.4797; 0.6694 0.1599 0.7279; 0.8347 0.4130 0.7191; 0.6627 0.4998 0.9534; 0.8348 0.9229 0.1976; 0.6693 0.5006 0.4946; 0.8284 0.7570 0.4789; 0.6773 0.6697 0.7287; 0.8352 0.9223 0.7466", "Mg": "0.1678 0.4114 0.2261; 0.3339 0.0011 0.9662; 0.3389 0.0021 0.4783; 0.3288 0.1652 0.7110; 0.5035 0.4152 0.7198; 0.3393 0.6666 0.7229; 0.6654 0.9959 0.9730; 0.8307 0.7569 0.9650", "Hf": "0.0006 0.4969 0.9750; 0.1663 0.7596 0.9584; 0.1606 0.7559 0.4847; 0.4991 0.2489 0.9581; 0.3391 0.6671 0.2195; 0.3343 0.4934 0.4831; 0.8272 0.4085 0.2297; 0.6694 0.6673 0.2181", "N": "0.9989 0.0007 0.2250; 0.1641 0.2410 0.2288; 0.9955 0.1668 0.4747; 0.1520 0.4159 0.4665; 0.9986 0.0056 0.7205; 0.1571 0.2543 0.7176; 0.9999 0.1754 0.9716; 0.1766 0.4146 0.9779; 0.9952 0.5095 0.2097; 0.1616 0.7565 0.2215; 0.9877 0.6623 0.4737; 0.1549 0.9236 0.4709; 0.9965 0.4999 0.7339; 0.1597 0.7537 0.7208; 0.9995 0.6685 0.9698; 0.1557 0.9266 0.9740; 0.3335 0.9998 0.2258; 0.5008 0.2442 0.2164; 0.3348 0.1785 0.4706; 0.5129 0.4099 0.4810; 0.3340 0.9920 0.7189; 0.5098 0.2438 0.7331; 0.3262 0.1701 0.9754; 0.4989 0.4248 0.9678; 0.3429 0.4949 0.2381; 0.5040 0.7595 0.2246; 0.3422 0.6725 0.4648; 0.5087 0.9130 0.4731; 0.3232 0.4965 0.7068; 0.5139 0.7487 0.7228; 0.3400 0.6625 0.9818; 0.4978 0.9050 0.9716; 0.6671 0.9966 0.2235; 0.8324 0.2367 0.2279; 0.6666 0.1616 0.4700; 0.8322 0.4139 0.4658; 0.6695 0.9982 0.7222; 0.8314 0.2508 0.7195; 0.6747 0.1660 0.9781; 0.8224 0.4106 0.9842; 0.6551 0.4917 0.2265; 0.8398 0.7587 0.2219; 0.6697 0.6638 0.4632; 0.8332 0.9164 0.4736; 0.6796 0.5057 0.7221; 0.8360 0.7544 0.7225; 0.6649 0.6601 0.9838; 0.8441 0.9247 0.9709"}}, "run_times": ["one route's r²SCAN+rVV10 relaxations and elastic bands in our DFT code, with starts and steps from PET-MAD (96 atoms): 751 s on 8 vCPUs (AMD EPYC 9755).", "a search for paths with PET-MAD, and its r²SCAN+rVV10 saddles in our DFT code, 2 runs (96 atoms): 3,088 to 4,773 s each on 16 vCPUs (AMD EPYC 9755, Intel Xeon 6975P-C).", "r²SCAN+rVV10 single points in our DFT code, with a search for lower electronic states and Bader charges (96 atoms): 743 s on 8 vCPUs (AMD EPYC 9755).", "the phases, bands and saddle relaxed again in r²SCAN, in our DFT code, with steps from PET-MAD (96 atoms): 679 s on 8 vCPUs (AMD EPYC 9755).", "r²SCAN single points in our DFT code, with a search for lower electronic states (96 atoms): 327 s on 8 vCPUs (AMD EPYC 9755).", "the phases, bands and saddle relaxed again in PBEsol, in our DFT code, with steps from PET-MAD (96 atoms): 637 s on 8 vCPUs (AMD EPYC 9755).", "PBEsol single points in our DFT code, with a search for lower electronic states (96 atoms): 82 s on 8 vCPUs (AMD EPYC 9755).", "the phases, bands and saddle relaxed again in LDA, in our DFT code, with steps from PET-MAD (96 atoms): 450 s on 8 vCPUs (AMD EPYC 9755).", "LDA single points in our DFT code, with a search for lower electronic states (96 atoms): 83 s on 8 vCPUs (AMD EPYC 9755).", "HSE06 single points in our DFT code, with a search for lower electronic states (96 atoms): 35 s on one H100.", "r²SCAN+rVV10 single points in our DFT code, with a search for lower electronic states and Berry phases (96 atoms): 705 s on 8 vCPUs (AMD EPYC 9755).", "r²SCAN single points in our DFT code, with a search for lower electronic states and Berry phases (96 atoms): 697 s on 8 vCPUs (AMD EPYC 9755).", "PBEsol single points in our DFT code, with a search for lower electronic states and Berry phases (96 atoms): 228 s on 8 vCPUs (AMD EPYC 9755).", "LDA single points in our DFT code, with a search for lower electronic states and Berry phases (96 atoms): 182 s on 8 vCPUs (AMD EPYC 9755)."]}